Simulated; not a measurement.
{"formula": "Mg2In3Sn", "space_group": "Fmmm", "property": "relaxed structure and formation energy", "method": {"name": "r²SCAN", "program": "dft", "known_error": "On alloys and other crystals with few anions or none in our tests, it missed measured formation enthalpies by 0.05 eV per atom and volumes by 1.5% on average. Its competing phases and elements may have used any of our builds. Put on one zero, their energies agreed within 0.13 meV per atom in nine of ten, but about one magnetic run in fifty ended in another state."}, "notes": ["A learned potential took the relaxation's first steps, and DFT finished it. No distortion of lower symmetry was looked for, except any that an order of spins or orbitals brings, so the crystal may be unstable against one.", "The hull is built from a list of measured and predicted phases of these elements, in the same method. Most of those were relaxed by a learned potential and then loosely by DFT, which in a few left the potential's cell as it was.", "The states at the Fermi level are averaged over about 0.1 eV.", "A label such as Mg1 counts that element's sites, in the structure's order.", "The formation energy is relative to hcp Mg, tetragonal In and grey Sn.", "Our list of phases has no other structure of this formula, so none was compared.", "r²SCAN puts grey tin, the reference for Sn, about 0.1 eV per atom too far below white tin, the metal (against the real difference in Mehl et al., arXiv:2010.07168). So a metal's formation energy can be about 0.1 eV too high for each Sn atom, as our fit to measured intermetallics also finds, with a wide scatter. That changes its energy above the hull only where elemental Sn is a competing phase."], "structure": {"cell": {"a": 6.417, "b": 6.793, "c": 26.817}, "sites": [["Mg", "8f", 0.25, 0.25, 0.25], ["Mg", "8g", 0.2496, 0, 0], ["In", "8i", 0, 0, 0.1707], ["In", "16m", 0, 0.2455, 0.4231], ["Sn", "8i", 0, 0, 0.3249]], "relaxed_in": "r²SCAN", "before_relaxation": {"source": "a calculated one from the Alexandria database", "space_group": "Fmmm", "cell": {"a": 6.524, "b": 6.736, "c": 27.367}, "sites": [["Mg", "8f", 0.25, 0.25, 0.25], ["Mg", "8g", 0.2503, 0, 0], ["In", "8i", 0, 0, 0.1722], ["In", "16m", 0, 0.2474, 0.423], ["Sn", "8i", 0, 0, 0.3246]]}}, "values": {"formation_energy_eV_per_atom": -0.086, "energy_above_hull_meV_per_atom": 54, "cohesive_energy_eV_per_atom": 2.4, "band_gap_eV": 0.0, "states_at_fermi_level_per_eV_per_atom": 0.34, "unenhanced_sommerfeld_coefficient_mJ_per_K2_per_mol_of_atoms": 0.81, "density_g_per_cm3": 5.82, "volume_Å3_per_atom": 24.35, "magnetic_order": "none", "formation_energy_with_spin_orbit_eV_per_atom": -0.087, "band_gap_with_spin_orbit_eV": 0.0, "states_at_fermi_level_with_spin_orbit_per_eV_per_atom": 0.35, "dimensions_of_bonding": 3, "is_polar": false, "nearest_neighbours_Å": {"In–In": 3.05, "Mg–Sn": 3.08, "Mg–In": 3.1}, "neighbours": {"Mg1": "4 Sn at 3.08 Å, 4 In at 3.16 Å and 4 Mg (2 at 3.21 and 2 at 3.40 Å)", "Mg2": "8 In (4 at 3.10 and 4 at 3.13 Å) and 4 Mg (1 at 3.20, 1 at 3.21 and 2 at 3.40 Å) [cuboctahedron]", "In1": "2 In at 3.05 Å, 4 Mg at 3.16 Å and 4 Sn (2 at 3.21 and 2 at 3.40 Å)", "In2": "5 In at 3.05 to 3.46 Å, 4 Mg (2 at 3.10 and 2 at 3.13 Å) and 1 Sn at 3.12 Å", "Sn": "4 Mg at 3.08 Å and 6 In (2 at 3.12, 2 at 3.21 and 2 at 3.40 Å)"}, "lowest_mixture_of_other_formulas": [{"formula": "Mg2Sn", "space_group": "Fm-3m", "share_of_atoms": 0.5, "formation_energy_eV_per_atom": -0.26, "structure_is_from": "the Materials Project"}, {"formula": "In", "space_group": "Cmce", "share_of_atoms": 0.5, "formation_energy_eV_per_atom": -0.019, "lies_below_the_elements_reference": true, "structure_is_by_analogy": true}], "energy_above_that_mixture_meV_per_atom": 54}, "notes_on_the_results": {"notes": ["The values with spin–orbit coupling rest on a further run, with no atom moved. All the others leave it out. The coupling's change in the states at the Fermi level is only rough, above all near a band's edge, since its tetrahedra aren't corrected for the bands' curvature.", "The relaxed crystal is itself among the listed phases, one from Alexandria.", "No moments survive from a start with parallel spins."]}, "run_times": {"relaxation_and_ground_state": ["The learned potential PET-MAD, first guess at the structure, which DFT may not use (12 atoms): 8 s on 4 vCPUs (Intel Xeon).", "r²SCAN single point, 3 runs (12 atoms): from 14 s (128 k-points, light settings) to 26 s (128 k-points, spin-polarised, light settings) on 4 vCPUs (AMD EPYC), summing to 63 s.", "r²SCAN single point (12 atoms, 351 k-points): 8 s on 16 vCPUs (AMD EPYC).", "r²SCAN relaxation, 2 runs (12 atoms, 6 steps): 12 s (128 k-points) and 23 s (351 k-points) on 16 vCPUs (AMD EPYC).", "r²SCAN single point with band energies (12 atoms, 144 k-points, bands at 143 k-points): 15 s on 16 vCPUs (AMD EPYC).", "r²SCAN single point with density of states (12 atoms, 72 k-points, 576-point k-mesh for the density of states): 19 s on 16 vCPUs (AMD EPYC).", "r²SCAN+SOC single point with density of states (12 atoms, 72 k-points, 576-point k-mesh for the density of states): 29 s on 16 vCPUs (AMD EPYC).", "Together these used 33 vCPU-minutes."]}}